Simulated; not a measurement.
{"formula": "Sm(HCO2)3", "space_group": "R3m", "property": "phonon spectrum", "method": {"name": "harmonic phonons by finite displacements in r²SCAN", "program": "Our DFT code for the forces and phonopy 4.13 for the interpolation, with our own scripts for the force constants and sums", "known_error": "In our tests of r²SCAN on insulators without moments, the highest optical frequency at Γ, without any longitudinal shift, was typically 1.3% from the measured one (91 crystals) and the entropy at 298 K 1.2% (62), with nine in ten within about 6 and 4%, but one soft polar mode was 30% too low."}, "notes": ["The force constants are from frozen waves at 6 distinct wavevectors, on a superlattice that is at least 13 Å across.", "The LO–TO splitting is from Born charges and ε∞ found by perturbation theory in our DFT code with r²SCAN.", "The sums over the modes are given whether or not the crystal survives to each temperature, and leave out anharmonicity and thermal expansion.", "The sums also lack the part of the 4f electrons that are held in the core.", "An instability between the calculated wavevectors could be missed, as could a weak one to a uniform strain.", "The Debye temperature is that of a Debye spectrum with the same mean frequency, and can lie far from the usual one, which rests on the sound waves.", "The dispersion's lines are in the reciprocal axes of the conventional cell, and run from Γ up to the wave that doubles the primitive cell. A point with * is interpolated, which is least sure for the lowest branches, and can make a real mode imaginary. At ζ = 0 the longitudinal modes have their shift for that direction.", "Wavevectors q are in the reciprocal axes of the conventional cell. After ≡ comes the shortest equivalent one.", "Our tests of these vibrations against measurement had no crystal with a partly filled 4f shell in the core.", "The remaining notes are on the crystal's structure and ground state.", "Sm is calculated as trivalent, with its 4f electrons held in the core, so their moment and levels are left out. Its PAW file is pslibrary's, regenerated with an added f projector that was set by agreement with VASP.", "Sm's empty 4f level may really lie below the conduction band, and narrow the gap.", "The gap in r²SCAN is usually too narrow, unless a real 4f level lies inside it."], "values": {"has_imaginary_modes": false, "highest_frequency_cm-1": 3053, "optical_frequencies_at_gamma_cm-1": [134, 137, 137, 166, 170, 170, 198, 198, 224, 232, 232, 261, 261, 266, 283, 298, 304, 304, 784, 784, 785, 1095, 1107, 1107, 1381, 1381, 1386, 1432, 1454, 1454, 1598, 1599, 1599, 3050, 3052, 3052], "frequencies_at_zone_boundary_cm-1": {"q = (0, 1/2, 1) ≡ (1/2, 1/2, 0)": [65, 78, 88, 109, 145, 158, 167, 179, 181, 184, 213, 222, 229, 248, 260, 273, 281, 294, 297, 305, 309, 782, 784, 788, 1100, 1103, 1107, 1379, 1381, 1388, 1437, 1449, 1465, 1588, 1600, 1696, 3051, 3052, 3052], "q = (1/2, 0, 1/2)": [85, 108, 127, 128, 142, 153, 170, 185, 197, 208, 215, 233, 234, 242, 244, 265, 266, 272, 302, 305, 329, 789, 791, 795, 1097, 1100, 1102, 1376, 1381, 1385, 1449, 1450, 1450, 1583, 1603, 1627, 3052, 3053, 3053], "q = (0, 0, 3/2) ≡ (0, 1, 1/2)": [95, 95, 105, 116, 141, 141, 149, 204, 204, 205, 225, 225, 237, 237, 251, 258, 267, 267, 306, 306, 330, 788, 788, 798, 1098, 1098, 1104, 1372, 1372, 1392, 1448, 1448, 1459, 1600, 1606, 1606, 3052, 3053, 3053]}, "dispersion_cm-1": {"(ζ, 0, 0)": {"ζ = 0": [0, 0, 0, 134, 137, 141, 166, 170, 171, 198, 199, 224, 232, 261, 261, 266, 283, 298, 304, 304, 329, 784, 784, 785, 1095, 1107, 1107, 1381, 1383, 1386, 1432, 1454, 1464, 1598, 1599, 1689, 3050, 3052, 3052], "ζ = 3/4*": [73, 73, 87, 106, 151, 156, 167, 168, 178, 187, 217, 224, 227, 249, 263, 277, 279, 291, 301, 302, 308, 782, 782, 790, 1100, 1103, 1107, 1379, 1380, 1389, 1438, 1447, 1466, 1591, 1596, 1696, 3051, 3051, 3052], "ζ = 3/2": [65, 78, 88, 109, 145, 158, 167, 179, 181, 184, 213, 222, 229, 248, 260, 273, 281, 294, 297, 305, 309, 782, 784, 788, 1100, 1103, 1107, 1379, 1381, 1388, 1437, 1449, 1465, 1588, 1600, 1696, 3051, 3052, 3052]}, "(ζ, ζ, 0)": {"ζ = 0": [0, 0, 0, 134, 137, 141, 166, 170, 171, 198, 199, 224, 232, 261, 261, 266, 283, 298, 304, 304, 329, 784, 784, 785, 1095, 1107, 1107, 1381, 1383, 1386, 1432, 1454, 1464, 1598, 1599, 1689, 3050, 3052, 3052], "ζ = 1/3*": [52, 67, 90, 102, 152, 154, 161, 176, 181, 188, 205, 223, 233, 246, 267, 274, 277, 294, 299, 305, 315, 782, 784, 788, 1098, 1105, 1107, 1379, 1381, 1388, 1435, 1451, 1465, 1590, 1600, 1695, 3051, 3052, 3052], "ζ = 1/2": [65, 78, 88, 109, 145, 158, 167, 179, 181, 184, 213, 222, 229, 248, 260, 273, 281, 294, 297, 305, 309, 782, 784, 788, 1100, 1103, 1107, 1379, 1381, 1388, 1437, 1449, 1465, 1588, 1600, 1696, 3051, 3052, 3052]}, "(0, 0, ζ)": {"ζ = 0": [0, 0, 0, 134, 137, 137, 170, 170, 198, 198, 214, 224, 232, 232, 261, 261, 272, 283, 304, 304, 307, 784, 784, 803, 1095, 1107, 1107, 1381, 1381, 1400, 1443, 1454, 1454, 1599, 1599, 1614, 3051, 3052, 3052], "ζ = 3/4": [99, 100, 100, 117, 153, 153, 190, 190, 201, 202, 202, 215, 231, 231, 249, 265, 274, 274, 303, 303, 330, 788, 789, 789, 1101, 1101, 1102, 1381, 1381, 1387, 1443, 1443, 1460, 1585, 1585, 1679, 3051, 3051, 3053], "ζ = 3/2": [95, 95, 105, 116, 141, 141, 149, 204, 204, 205, 225, 225, 237, 237, 251, 258, 267, 267, 306, 306, 330, 788, 788, 798, 1098, 1098, 1104, 1372, 1372, 1392, 1448, 1448, 1459, 1600, 1606, 1606, 3052, 3053, 3053]}}, "density_of_states": {"bin_width_cm-1": 200, "percent_of_modes": [24, 30, 0, 8, 0, 8, 8, 12, 4, 0, 0, 0, 0, 0, 0, 8]}, "mean_frequency_cm-1": 833, "mean_frequency_by_element_cm-1": {"Sm": 136, "H": 1671, "C": 916, "O": 489}, "debye_temperature_of_the_mean_frequency_K": 1598, "widest_gap_cm-1": 1349, "branch_groups": [{"branches": 21, "range_cm-1": [0, 335], "kinetic_energy_percent": {"O": 61, "C": 18, "Sm": 14}}, {"branches": 3, "range_cm-1": [782, 803], "kinetic_energy_percent": {"O": 75, "C": 23}}, {"branches": 3, "range_cm-1": [1095, 1107], "kinetic_energy_percent": {"H": 60, "C": 35}}, {"branches": 3, "range_cm-1": [1372, 1400], "kinetic_energy_percent": {"O": 55, "C": 40}}, {"branches": 3, "range_cm-1": [1432, 1466], "kinetic_energy_percent": {"H": 79, "O": 16}}, {"branches": 3, "range_cm-1": [1583, 1701], "kinetic_energy_percent": {"C": 65, "O": 21, "H": 14}}, {"branches": 3, "range_cm-1": [3050, 3053], "kinetic_energy_percent": {"H": 92}}], "zero_point_energy_meV_per_atom": 155.0, "vibrational_free_energy_meV_per_atom": {"50 K": 155, "100 K": 154, "200 K": 146, "298 K": 133, "600 K": 66, "1000 K": -65}, "vibrational_entropy_J_per_K_mol_atoms": {"50 K": 1.0, "100 K": 4.1, "200 K": 10.5, "298 K": 15.5, "600 K": 26.4, "1000 K": 36.4}, "isochoric_heat_capacity_J_per_K_mol_atoms": {"50 K": 2.4, "100 K": 6.9, "200 K": 11.3, "298 K": 13.4, "600 K": 18.0, "1000 K": 21.1}, "isochoric_specific_heat_at_298_K_J_per_g_K": 0.612, "mean_on_site_force_constant_N_per_m": {"Sm": 208, "H": 226, "C": 936, "O": 425}, "rms_displacement_along_one_axis_at_298_K_Å": {"Sm": 0.073, "H": 0.203, "C": 0.104, "O": 0.111}, "rms_displacement_along_one_axis_at_0_K_Å": {"Sm": 0.032, "H": 0.148, "C": 0.062, "O": 0.065}, "rms_displacement_by_axis_at_298_K_Å": {"Sm": {"c": 0.071, "perpendicular to c": 0.075}, "H": {"c": 0.117, "perpendicular to c": 0.235}, "C": {"c": 0.087, "perpendicular to c": 0.112}, "O": {"c": 0.099, "perpendicular to c": 0.117}}}, "structure": {"cell": {"a": 10.493, "c": 4.029}, "sites": [["Sm", "3a", 0, 0, 0], ["H", "9b", 0.1614, 0.8386, 0.469], ["C", "9b", 0.18, 0.82, 0.2101], ["O", "9b", 0.1329, 0.8671, 0.9834], ["O", "9b", 0.2489, 0.7511, 0.162]], "relaxed_in": "r²SCAN", "starting_structure": "a measured one from the Crystallography Open Database"}, "ground_state": {"method": "r²SCAN", "program": "our DFT code", "energy_above_hull_meV_per_atom": 125, "magnetic_order_without_4f_moments": "none"}, "notes_on_the_results": {"notes": ["The optical frequencies at Γ are without the shift of the longitudinal modes, which takes none above the highest.", "The zone's boundary is listed only where a wave doubles the cell. The softest mode there has 72% of its kinetic energy on Sm and 23% on O. Sm moves furthest."]}, "run_times": {"this_property": ["Our DFT code, r²SCAN single point, 19 runs (13 atoms, 128 k-points): 10 to 20 s each on 4 vCPUs (AMD EPYC), summing to 5.0 min.", "Our DFT code, r²SCAN single point, 84 runs: from 6 s (26 atoms, 64 k-points) to 24 s (52 atoms, 32 k-points) on 16 vCPUs, summing to 19 min.", "Our DFT code, r²SCAN DFPT permittivity and Born charges with their ground state (13 atoms, 112 k-points): 33 s on 16 vCPUs (AMD EPYC).", "phonopy, phonon spectrum and thermal properties from given force constants (13 atoms): 5 s on 4 vCPUs (AMD EPYC).", "phonopy, phonon density of states from given force constants (13 atoms): 3 s on 4 vCPUs (AMD EPYC).", "phonopy, phonon dispersion from given force constants (13 atoms): 2 s on 4 vCPUs (AMD EPYC).", "Together these used 5.4 vCPU-hours."]}}